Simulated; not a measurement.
{"title": "Co-reactant's ligand exchange, on α-cristobalite SiO₂(101) with 4.9 single silanols per nm²: first SiH(NMe₂)₃ binds at O–H and loses NMe₂ as HNMe₂; and in this step MeOH replaces the grafted group's NMe₂ with OMe, releasing HNMe₂", "sort": "co-reactant's ligand exchange", "process": "Steps of this sort occur in a co-reactant's half-cycle of atomic layer deposition. These molecules and this surface are one of many combinations that were calculated for comparison, and need not be a working process.", "equation": "O–SiH(NMe₂)₂* + MeOH → O–SiH(NMe₂)(OMe)* + HNMe₂", "notation": "A star marks what is bound to the surface. The atoms before a grafted atom count the surface's hydrogens that its ligands have taken, and it may be bonded to more. NMe₂ is dimethylamido.", "surface": "α-cristobalite SiO₂(101) with 4.9 single silanols per nm², carrying the product of O–H* + SiH(NMe₂)₃ → O–SiH(NMe₂)₂* + HNMe₂. Its Si atom is bonded to one O of the face's own", "molecules": ["SiH(NMe₂)₃, tris(dimethylamino)silane (3DMAS)", "MeOH, methanol", "HNMe₂, dimethylamine"], "series": [{"series": "on α-cristobalite SiO₂(101) with 4.9 single silanols per nm²: first SiHL₃ binds at O–H and loses L as HL; and in this step MeOH replaces the grafted group's L with OMe, releasing HL", "what_changes": "the ligand L", "here": "NMe₂"}, {"series": "on α-cristobalite SiO₂(101) with 4.9 single silanols per nm²: first a precursor of Si binds at O–H and loses NMe₂ as HNMe₂; and in this step MeOH replaces the grafted group's NMe₂ with OMe, releasing HNMe₂", "what_changes": "the rest of the precursor", "here": "SiH(NMe₂)₃"}, {"series": "on α-cristobalite SiO₂(101) with 4.9 single silanols per nm²: first SiH(NMe₂)₃ binds at O–H and loses NMe₂ as HNMe₂; and in this step HY replaces the grafted group's NMe₂ with Y, releasing HNMe₂", "what_changes": "the molecule HY", "here": "MeOH"}], "method": {"slab": "The slab was cut from the bulk crystal, with two sheets of tetrahedra. Its lowest layers are held at the bulk's places, and their cut bonds are capped with H. Its top was annealed with the learned potential PET-MAD-S 1.6, and r²SCAN+rVV10 then chose among several forms. The cell has r²SCAN+rVV10's own lattice constants. For this record DFT relaxed all but the 40 held atoms of the slab's 131 (Si₃₃C₄H₂₈N₂O₆₄), in a periodic cell of 12.86 by 12.86 Å at 99° (1.63 nm²) that is 25 Å high. Any DFT that went into making the slab beforehand, as for its lattice constants, was done in our DFT code, another plane-wave PAW code.", "dft": "Plane-wave PAW DFT in VASP 6.6.1, with a cutoff of 500 eV, the Γ point alone, Gaussian smearing of 0.01 eV and a dipole correction. Each gas is one molecule in a box, at the same cutoff. The PAW datasets are VASP's C_GW_new, H_GW, N_GW_new, O_GW_new and Si, whose projectors are applied in real space on slabs. Structures were converged on r²SCAN+rVV10's own forces, to 0.03 eV/Å unless a doubt says otherwise, by our optimiser, in which a learned potential only chooses the next point. Each energy is then a single point from a fresh start, with its total moment held at a whole number. Where a closed shell on a slab had orbitals that polarise easily, or a narrow gap, a start with opposed moments was tried too, and a triplet if that won, if the gap was narrow or, in r²SCAN+rVV10, if one atom had filled and empty levels close together. A molecule with a small gap was tried at other total moments. Other methods began from r²SCAN+rVV10's moments, and on a slab kept an open shell's total. The lowest state is given, and that search can miss a lower one. The values in HSE06-D3(BJ), rev-vdW-DF2 and RPBE are such single points on r²SCAN+rVV10's structures, and not those methods' own minima or saddles. RPBE has no dispersion term, so can put a state that dispersion binds, as it does a large adsorbed molecule, far too high. Short launches in RPBE start each run, seed its spins, and print the charges of r²SCAN+rVV10's orbitals, which they then hold still. Their energies and forces, of which VASP can warn, aren't used.", "search": "Paths were searched with the potential PET-MAD (PET-MAD-S 1.6, learned from r²SCAN without spin), with D3(BJ) added. From 6 choices of reacting atoms it relaxed 214 poses with the bonds half made, tried to climb from 32 of them to saddles, and drove the bonds from 20 other starts, and found 39 paths, repeats included. The choices were of these sorts: at the grafted Si, with the molecule's hydrogen going straight to the NMe₂; at the grafted Si, with the molecule's proton passed on by an OH bonded to one Si. A second learned potential made 159 further searches for saddles and relaxed 200 poses of the adsorbed gas. The path that is given began as the second potential's proposal. 5 of the lowest paths were then tried in DFT. The record gives one that runs downhill from the gas if there is one, and otherwise the lowest, preferring those without side reactions. Each saddle has a negative curvature in DFT, and was followed down on both sides. A lower path, or another reaction altogether, may exist. Any barrier between the gas and the path's start wasn't searched for in DFT.", "clusters": "A value “on a cluster” is the slab's in HSE06-D3(BJ), plus the named method's less HSE06-D3(BJ)'s on C3H18N2O3Si2, which is cut from each structure around the reacting atoms, with H on its 6 cut bonds. A gas is its own cluster. Those runs are PySCF's, all-electron and scalar-relativistic (X2C), with density fitting and no counterpoise correction. The functionals are in x2c-TZVPPall with added diffuse functions, and the VV10 and rVV10 terms are evaluated on densities that were converged without them. CCSD(T) is on restricted Hartree–Fock orbitals in x2c-TZVPPall, with a frozen core, and without the empty natural orbitals that MP2 and HSE06 hardly fill. MP2 adds those orbitals and the step to x2c-QZVPPall with diffuse functions, without extrapolating. Whatever the cluster leaves out, such as most of a molecule's binding by dispersion, stays the hybrid's. As a test of the cut, the change from r²SCAN+rVV10 to HSE06-D3(BJ) in the barrier differs by 0.00 eV between cluster and slab, or 0% of that value. In six other cases, ωB97M-V's values on a cluster lay a mean 0.07 eV (6%) from its values on the whole slab in our DFT code, mostly binding more, and 0.19 eV (25%) for one adsorption.", "zero_point_terms": "They are harmonic, from the vibrations of 13 atoms at and around the reacting bonds, with all the others held. Each is for r²SCAN+rVV10's own states, and needn't suit a method whose value is between others. None is given for a value whose free molecule isn't wholly among those atoms. DFT's are from central differences of 0.03 Å, which soften the turning of an X–H, so that a free H₂'s or HF's reads up to about 200i cm⁻¹. "}, "known_errors": ["This sort of step missed our check against measurements. Against 4 measured apparent activation energies, of silanes with silica's OH and of water with Al–CH₃, with zero-point terms added, r²SCAN+rVV10 was off by 0.27 eV on average (31% of their mean size), and too low in 2. On the same structures the error was 0.26 eV (30%) in HSE06-D3(BJ), 0.28 eV (33%) in rev-vdW-DF2, 0.48 eV (56%) in RPBE. Of 5 differences over 0.3 eV between those cases, r²SCAN+rVV10 had the right sign in 3, and was off by 0.45 eV (55%) on average. One reference was measured in supercritical CO₂, and one is our slope through two measured rates. No barrier of a metal precursor, or on a nitride, was checked. As a rough test of energies, one molecule's ligand exchanges in r²SCAN+rVV10 released this share of a whole cycle's measured heat, which includes the film's condensation: 72% for Al₂O₃. These checks, and any counts of repeated searches, are from calculations in our DFT code, another code. On our DFT code's structures for 81 cases, VASP's barriers and energies differed from that code's by a mean 0.016 eV in r²SCAN+rVV10 (1.4% of their mean size), by 0.009 eV or less in HSE06-D3(BJ) and RPBE (under 1%), and by 0.031 eV in rev-vdW-DF2 (3%). In the 38 quickest of 64 cases that were repeated whole, r²SCAN+rVV10's values differed by a median 0.013 eV (1%). But three of those searches ended with another path or site, and had values up to fourfold, or 1.5 eV, apart.", "In 97 random steps of this kind, searched with one potential, a second search with twice the tries found a path more than 0.1 eV lower, or one with no barrier, in 16, where barriers averaged 0.9 eV. Three slower ones hadn't ended, and neither search can find a mechanism that wasn't among its routes.", "In our DFT code, a finer k-mesh moved barriers and reaction energies by under 0.01 eV on average (under 1%), and by 0.17 eV at most.", "Energies are electronic ones, extrapolated to no smearing, with no zero-point, thermal or entropy terms and no spin–orbit coupling. They hold for this slab and coverage, and the slab's size wasn't varied for this case."], "reacting_bonds": {"site_and_mechanism": "at the grafted Si, with the molecule's proton passed on by an OH bonded to one Si", "bonds_to_form": ["Si112–O133", "H137–O105", "H109–N115"], "bonds_to_break": ["O133–H137", "O105–H109"], "bonds_free_to_break_or_stay": ["Si112–N115"]}, "outcome": "Three saddles were found on the path.", "values": [{"quantity": "barrier", "definition": "The energy of saddle 2 less that of the adsorbed complex. It's the path's largest rise from a minimum to a later saddle. The path itself starts 0.37 eV above the latter, and no barrier between those two was calculated.", "eV": {"r²SCAN+rVV10": 0.8, "CCSD(T) on a cluster": 0.97, "HSE06-D3(BJ)": 0.97, "rev-vdW-DF2": 0.74, "RPBE": 1.0, "ωB97M-V on a cluster": 0.93}, "agreement": "The slab's 3 methods with dispersion span 0.23 eV, or 29% of r²SCAN+rVV10's value.", "zero_point_term_to_add_eV": {"r²SCAN+rVV10": 0.02}}, {"quantity": "saddle's energy from the gas", "definition": "The energy of saddle 2 less that of the reactants apart. It's negative where the saddle lies below the gas's level.", "eV": {"r²SCAN+rVV10": 0.0, "CCSD(T) on a cluster": 0.19, "HSE06-D3(BJ)": 0.19, "rev-vdW-DF2": 0.0, "RPBE": 0.74, "ωB97M-V on a cluster": 0.15}, "agreement": "The slab's 3 methods with dispersion span 0.19 eV."}, {"quantity": "reverse barrier", "definition": "The energy of saddle 2 less that of the path's end. It's the largest such rise on the way back from the path's end.", "eV": {"r²SCAN+rVV10": 0.85, "CCSD(T) on a cluster": 1.03, "HSE06-D3(BJ)": 0.99, "rev-vdW-DF2": 0.75, "RPBE": 1.22, "ωB97M-V on a cluster": 0.97}, "agreement": "The slab's 3 methods with dispersion span 0.24 eV, or 28% of r²SCAN+rVV10's value.", "zero_point_term_to_add_eV": {"r²SCAN+rVV10": -0.01}}, {"quantity": "adsorption energy", "definition": "The energy of the adsorbed complex less that of the reactants apart. It's negative where the gas binds, before it reacts. Only places near the reacting sites were searched.", "eV": {"r²SCAN+rVV10": -0.8, "CCSD(T) on a cluster": -0.78, "HSE06-D3(BJ)": -0.78, "rev-vdW-DF2": -0.74, "RPBE": -0.26, "ωB97M-V on a cluster": -0.78}, "agreement": "The slab's 3 methods with dispersion agree on the sign, and span 0.06 eV, or 8% of r²SCAN+rVV10's value. RPBE, without dispersion, has the same sign as r²SCAN+rVV10."}, {"quantity": "reaction energy", "definition": "The energy of the products apart less that of the reactants apart. It's negative where the step releases energy. The surface after was relaxed from this path's end, and may not be in its lowest form.", "eV": {"r²SCAN+rVV10": -0.44, "CCSD(T) on a cluster": -0.43, "HSE06-D3(BJ)": -0.38, "rev-vdW-DF2": -0.36, "RPBE": -0.57, "ωB97M-V on a cluster": -0.41}, "agreement": "The slab's 3 methods with dispersion agree on the sign, and span 0.08 eV, or 18% of r²SCAN+rVV10's value. RPBE, without dispersion, has the same sign as r²SCAN+rVV10."}, {"quantity": "reaction energy to the lowest product found", "definition": "The same equation's energy, to the lowest product of a separate search over sites and conformers, which a learned potential proposed and DFT relaxed. No path to that product was calculated. This case's series take this value. Its route or site, before it relaxed: at the grafted Si, with the molecule's hydrogen going straight to the NMe₂. In it Si112 is bonded to H113, O104, O133 and N115; O133 is bonded to C132 and Si112.", "eV": {"r²SCAN+rVV10": -0.64, "HSE06-D3(BJ)": -0.58, "rev-vdW-DF2": -0.57, "RPBE": -0.66}, "agreement": "The slab's 3 methods with dispersion agree on the sign, and span 0.07 eV, or 11% of r²SCAN+rVV10's value. RPBE, without dispersion, has the same sign as r²SCAN+rVV10."}, {"quantity": "reaction energy before anything leaves", "definition": "The energy of the path's end less that of the reactants apart.", "eV": {"r²SCAN+rVV10": -0.85, "CCSD(T) on a cluster": -0.84, "HSE06-D3(BJ)": -0.8, "rev-vdW-DF2": -0.75, "RPBE": -0.48, "ωB97M-V on a cluster": -0.82}, "agreement": "The slab's 3 methods with dispersion agree on the sign, and span 0.10 eV, or 12% of r²SCAN+rVV10's value. RPBE, without dispersion, has the same sign as r²SCAN+rVV10."}, {"quantity": "desorption energy of what leaves", "definition": "The energy of the products apart less that of the path's end. It includes the surface's relaxation afterwards, and no barrier to it was searched for.", "eV": {"r²SCAN+rVV10": 0.42, "CCSD(T) on a cluster": 0.41, "HSE06-D3(BJ)": 0.42, "rev-vdW-DF2": 0.39, "RPBE": -0.1, "ωB97M-V on a cluster": 0.42}, "agreement": "The slab's 3 methods with dispersion agree on the sign, and span 0.03 eV, or 7% of r²SCAN+rVV10's value. RPBE, without dispersion, has the opposite sign to r²SCAN+rVV10."}], "notes": ["Where two minima follow each other on the path, the saddle between them wasn't located. They can differ in conformation or in bonding.", "No rate is given, since the barrier or the vibrations that were calculated don't support one.", "HSE06-D3(BJ)'s exact exchange is on VASP's coarser grid (PRECFOCK = Fast). "], "states": {"about": "All of these are r²SCAN+rVV10's, unless a key names another method. An atom's number is its place in the cell, and a bonded neighbour is any atom within about 1.3 times the sum of the covalent radii, which at a saddle can be a mere contact. Energies count from the surface before the step, with any arriving gas far away. An imaginary wavenumber is from DFT's curvature along a direction that the optimiser's model gave, so its size is roughly a lower limit. Stiff vibrations are the harmonic ones above 1300 cm⁻¹, of the atoms around the reacting bonds alone. A slab's gap and edges are those of the whole thin slab at its k-points, surface states and underside included, so they aren't the material's own. Where a molecule has no bound empty level, its LUMO is a state of its box. The dipole is the whole cell's, and is positive where its positive end is on top. Bader's charges are from VASP's smooth valence density, in basins that critic2 found, and in tests lay up to 0.23 e from those of our DFT code (about 6% of Si's, and 10% of H's). ", "in_order": [{"state": "the surface before the step", "is": "a minimum", "lengths_Å": {"H109–N115": 3.48, "O105–H109": 0.98, "Si112–N115": 1.76}, "stiff_vibrations_per_cm": [2229, 3575], "bonded_neighbours_Å": {"O105": "H109 0.98, Si82 1.63", "H109": "O105 0.98", "Si112": "H113 1.48, O104 1.63, N124 1.69, N115 1.76", "N115": "C116 1.47, C114 1.47, Si112 1.76"}, "bader_charges_e": {"O105": -1.5, "H109": 0.69, "Si112": 3.01, "N115": -1.5}, "gap_eV": {"r²SCAN+rVV10": 4.43, "HSE06-D3(BJ)": 5.27}, "band_edges_from_the_vacuum_eV": {"r²SCAN+rVV10": {"highest_filled": -5.45, "lowest_empty": -1.02}, "HSE06-D3(BJ)": {"highest_filled": -6.13, "lowest_empty": -0.86}}, "dipole_e_Å": 0.43}, {"state": "the arriving gas", "is": "a molecule of CH₄O", "lengths_Å": {"O133–H137": 0.96}, "stiff_vibrations_per_cm": [1357, 3803], "bonded_neighbours_Å": {"O133": "H137 0.96, C132 1.42", "H137": "O133 0.96"}, "bader_charges_e": {"O133": -1.17, "H137": 0.61}, "homo_lumo_gap_eV": {"r²SCAN+rVV10": 6.37, "HSE06-D3(BJ)": 7.05}}, {"state": "the adsorbed complex", "is": "a minimum off the path, the lowest that was found with the gas whole, which may lie at another site", "energy_eV": -0.8, "lengths_Å": {"O133–H137": 0.99, "O133–H103": 1.71, "H137–O98": 1.72}, "stiff_vibrations_per_cm": [1459, 2215, 3278, 3685], "bonded_neighbours_Å": {"O98": "H101 1.04, Si74 1.62", "H103": "O100 0.99", "O133": "H137 0.99, C132 1.43", "H137": "O133 0.99"}, "bader_charges_e": {"O98": -1.51, "H103": 0.68, "O133": -1.25, "H137": 0.68, "sum over the atoms from the gas": 0.01}, "gap_eV": {"r²SCAN+rVV10": 4.45, "HSE06-D3(BJ)": 5.24}, "dipole_e_Å": 0.57}, {"state": "the path's start", "is": "a minimum", "energy_eV": -0.43, "lengths_Å": {"Si112–O133": 6.73, "H137–O105": 2.09, "H109–N115": 1.92, "O133–H137": 0.97, "O105–H109": 1.0, "Si112–N115": 1.76}}, {"state": "saddle 1", "is": "a saddle", "energy_eV": -0.23, "lengths_Å": {"Si112–O133": 6.15, "H137–O105": 1.76, "H109–N115": 1.28, "O133–H137": 0.99, "O105–H109": 1.26, "Si112–N115": 1.82}, "angles_deg": {"H137–O133–Si112": 27, "N115–Si112–O133": 14, "O133–H137–O105": 171, "H109–O105–H137": 121, "O105–H109–N115": 163, "Si112–N115–H109": 124}, "imaginary_wavenumber_per_cm": 785, "stiff_vibrations_per_cm": [1479, 1488, 1523, 2265, 3279], "bonded_neighbours_Å": {"O105": "H109 1.26, Si82 1.60", "H109": "O105 1.26, N115 1.28", "Si112": "H113 1.47, O104 1.63, N124 1.69, N115 1.82", "N115": "H109 1.28, C116 1.49, C114 1.49, Si112 1.82", "O133": "H137 0.99, C132 1.43", "H137": "O133 0.99"}, "bader_charges_e": {"O105": -1.5, "H109": 0.58, "Si112": 3.0, "N115": -1.44, "O133": -1.22, "H137": 0.65}, "gap_eV": {"r²SCAN+rVV10": 4.8, "HSE06-D3(BJ)": 5.6}, "dipole_e_Å": 0.62}, {"state": "intermediate 1", "is": "a minimum", "energy_eV": -0.41, "lengths_Å": {"Si112–O133": 5.65, "H137–O105": 1.53, "H109–N115": 1.07, "O133–H137": 1.02, "O105–H109": 1.69, "Si112–N115": 1.85}}, {"state": "intermediate 2", "is": "a minimum", "energy_eV": -0.3, "lengths_Å": {"Si112–O133": 3.5, "H137–O105": 1.46, "H109–N115": 1.07, "O133–H137": 1.04, "O105–H109": 3.7, "Si112–N115": 1.85}}, {"state": "saddle 2", "is": "a saddle", "energy_eV": 0.0, "lengths_Å": {"Si112–O133": 2.31, "H137–O105": 1.51, "H109–N115": 1.03, "O133–H137": 1.04, "O105–H109": 3.28, "Si112–N115": 1.91}, "angles_deg": {"H137–O133–Si112": 134, "N115–Si112–O133": 75, "O133–H137–O105": 166, "H109–O105–H137": 43, "O105–H109–N115": 142, "Si112–N115–H109": 108}, "stiff_vibrations_per_cm": [1333, 1445, 1498, 2164, 2502, 3220], "bonded_neighbours_Å": {"O105": "Si82 1.59", "H109": "N115 1.03", "Si112": "H113 1.49, O104 1.62, N124 1.70, N115 1.91", "N115": "H109 1.03, C116 1.48, C114 1.49, Si112 1.91", "O133": "H137 1.04, C132 1.43", "H137": "O133 1.04"}, "bader_charges_e": {"O105": -1.53, "H109": 0.52, "Si112": 3.0, "N115": -1.37, "O133": -1.26, "H137": 0.67}, "gap_eV": {"r²SCAN+rVV10": 4.81, "HSE06-D3(BJ)": 5.44}, "dipole_e_Å": 0.92}, {"state": "intermediate 3", "is": "a minimum", "energy_eV": -0.67, "lengths_Å": {"Si112–O133": 1.71, "H137–O105": 0.99, "H109–N115": 1.02, "O133–H137": 1.75, "O105–H109": 3.58, "Si112–N115": 2.14}}, {"state": "saddle 3", "is": "a saddle", "energy_eV": -0.55, "lengths_Å": {"Si112–O133": 1.67, "H137–O105": 0.99, "H109–N115": 1.01, "O133–H137": 1.8, "O105–H109": 4.11, "Si112–N115": 2.99}, "angles_deg": {"H137–O133–Si112": 144, "N115–Si112–O133": 79, "O133–H137–O105": 168, "H109–O105–H137": 53, "O105–H109–N115": 116, "Si112–N115–H109": 105}, "stiff_vibrations_per_cm": [1503, 2304, 3340, 3499], "bonded_neighbours_Å": {"O105": "H137 0.99, Si82 1.63", "H109": "N115 1.01", "Si112": "H113 1.46, O104 1.65, O133 1.67, N124 1.71", "N115": "H109 1.01, C116 1.45, C114 1.45", "O133": "C132 1.44, Si112 1.67", "H137": "O105 0.99"}, "bader_charges_e": {"O105": -1.51, "H109": 0.44, "Si112": 3.03, "N115": -1.18, "O133": -1.38, "H137": 0.69}, "gap_eV": {"r²SCAN+rVV10": 3.71, "HSE06-D3(BJ)": 4.61}, "dipole_e_Å": 0.2}, {"state": "the path's end", "is": "a minimum", "energy_eV": -0.85, "lengths_Å": {"Si112–O133": 1.67, "H137–O105": 0.97, "H109–N115": 1.02, "O133–H137": 1.99, "O105–H109": 5.19, "Si112–N115": 3.97}, "stiff_vibrations_per_cm": [1474, 2292, 3467, 3598], "bonded_neighbours_Å": {"O105": "H137 0.97, Si82 1.63", "H109": "N115 1.02", "Si112": "H113 1.47, O104 1.64, O133 1.67, N124 1.69", "N115": "H109 1.02, C116 1.45, C114 1.46", "O133": "C132 1.45, Si112 1.67", "H137": "O105 0.97"}, "bader_charges_e": {"O105": -1.48, "H109": 0.42, "Si112": 3.04, "N115": -1.16, "O133": -1.38, "H137": 0.67}, "gap_eV": {"r²SCAN+rVV10": 3.91, "HSE06-D3(BJ)": 4.8}, "dipole_e_Å": 0.32}, {"state": "the surface after the step", "is": "a minimum", "lengths_Å": {"Si112–O133": 1.67, "H137–O105": 0.97, "O133–H137": 2.07}, "stiff_vibrations_per_cm": [2275, 3649], "bonded_neighbours_Å": {"O105": "H137 0.97, Si82 1.63", "Si112": "H113 1.47, O104 1.63, O133 1.67, N124 1.69", "O133": "C132 1.44, Si112 1.67", "H137": "O105 0.97"}, "bader_charges_e": {"O105": -1.47, "Si112": 3.04, "O133": -1.39, "H137": 0.66}, "gap_eV": {"r²SCAN+rVV10": 4.62, "HSE06-D3(BJ)": 5.48}, "band_edges_from_the_vacuum_eV": {"r²SCAN+rVV10": {"highest_filled": -5.67, "lowest_empty": -1.05}, "HSE06-D3(BJ)": {"highest_filled": -6.36, "lowest_empty": -0.88}}, "dipole_e_Å": 0.39}, {"state": "the leaving gas", "is": "a molecule of C₂H₇N", "lengths_Å": {"H109–N115": 1.01}, "stiff_vibrations_per_cm": [1473, 3491], "bonded_neighbours_Å": {"H109": "N115 1.01", "N115": "H109 1.01, C114 1.45, C116 1.45"}, "bader_charges_e": {"H109": 0.4, "N115": -1.14}, "homo_lumo_gap_eV": {"r²SCAN+rVV10": 5.13, "HSE06-D3(BJ)": 5.61}}]}, "structures": {"about": "Positions in Å of the reacting groups and the atoms that hold them, with the vacuum along +z. The slab is periodic in its plane, so two bonded atoms may be printed a cell apart. The minima and saddles are r²SCAN+rVV10's.", "the path's start": "Si82 3.49 2.63 12.81; O104 6.86 -0.84 14.38; O105 3.30 1.99 14.28; H109 4.06 1.53 14.73; Si112 6.76 -0.06 15.83; H113 7.00 -1.10 16.85; C114 4.19 -0.45 16.38; N115 5.15 0.62 16.01; C116 5.03 1.71 16.99; H117 4.33 -1.32 15.74; H118 3.17 -0.09 16.25; H119 4.32 -0.75 17.43; H120 3.99 2.04 17.03; H121 5.65 2.56 16.71; H122 5.32 1.39 18.01; N124 7.91 1.17 16.05; C132 2.40 4.84 15.63; O133 1.33 3.89 15.47; H134 2.84 5.10 14.66; H135 1.97 5.73 16.07; H136 3.17 4.44 16.29; H137 1.71 3.09 15.08", "saddle 1": "Si82 3.51 2.58 12.83; O104 6.78 -0.77 14.38; O105 3.37 1.84 14.24; H109 4.24 1.26 14.92; Si112 6.59 0.09 15.75; H113 6.76 -0.84 16.88; C114 4.02 -0.40 16.35; N115 4.89 0.73 15.89; C116 4.78 1.82 16.89; H117 4.18 -1.28 15.73; H118 2.98 -0.09 16.26; H119 4.24 -0.63 17.40; H120 3.72 2.04 17.04; H121 5.28 2.72 16.52; H122 5.23 1.53 17.84; N124 7.62 1.41 15.96; C132 2.09 4.58 15.63; O133 1.39 3.36 15.39; H134 2.41 5.06 14.69; H135 1.42 5.25 16.16; H136 2.98 4.40 16.25; H137 2.06 2.73 15.02", "saddle 2": "Si82 3.32 2.59 12.75; O104 6.81 -0.95 14.22; O105 3.11 1.61 13.98; H109 4.31 -1.16 15.27; Si112 6.64 -0.67 15.80; H113 7.26 -1.77 16.59; C114 5.06 -2.96 15.80; N115 4.93 -1.50 16.03; C116 4.29 -1.23 17.33; H117 5.59 -3.15 14.87; H118 4.06 -3.40 15.75; H119 5.62 -3.41 16.62; H120 3.36 -1.78 17.41; H121 4.10 -0.16 17.42; H122 4.97 -1.55 18.13; N124 7.55 0.62 16.43; C132 4.88 2.07 16.38; O133 5.09 1.01 15.45; H134 5.13 3.04 15.93; H135 3.83 2.10 16.69; H136 5.51 1.90 17.25; H137 4.35 1.18 14.74", "saddle 3": "Si82 3.44 2.64 12.76; O104 6.85 -0.84 14.37; O105 3.27 1.82 14.15; H109 3.96 -1.98 15.55; Si112 6.74 -0.05 15.81; H113 6.85 -1.00 16.92; C114 5.29 -3.32 16.30; N115 4.59 -2.05 16.34; C116 3.88 -1.84 17.58; H117 5.73 -3.48 15.32; H118 4.64 -4.19 16.54; H119 6.10 -3.31 17.04; H120 3.23 -2.69 17.87; H121 3.26 -0.95 17.51; H122 4.60 -1.68 18.39; N124 8.02 1.05 16.10; C132 5.05 1.71 16.85; O133 5.38 0.90 15.71; H134 4.50 2.59 16.50; H135 4.42 1.14 17.54; H136 5.96 2.04 17.36; H137 4.09 1.49 14.60", "the path's end": "Si82 3.39 2.77 12.76; O104 6.85 -0.96 14.25; O105 3.11 2.07 14.21; H109 3.05 -2.89 15.74; Si112 6.36 -0.33 15.69; H113 6.59 -1.35 16.72; C114 4.80 -3.90 15.75; N115 3.72 -3.20 16.44; C116 3.06 -4.05 17.41; H117 5.22 -3.27 14.97; H118 4.49 -4.85 15.29; H119 5.61 -4.12 16.46; H120 2.69 -5.00 16.98; H121 2.22 -3.52 17.86; H122 3.76 -4.30 18.21; N124 7.10 1.12 16.15; C132 3.92 0.13 16.66; O133 4.73 -0.04 15.46; H134 2.89 0.26 16.33; H135 3.99 -0.78 17.27; H136 4.25 1.01 17.21; H137 3.75 1.41 14.52"}, "run_times": ["search for the lowest product with the learned potential PET-MAD and D3(BJ), 2 runs (137 to 141 atoms): 560 to 885 s each on 16 vCPUs (AMD EPYC, Intel Xeon).", "first guesses at the step's saddles with the learned potential PET-MAD and D3(BJ), 2 runs (137 to 141 atoms): 632 to 659 s each on 16 vCPUs (AMD EPYC).", "relaxations with a learned potential, and not DFT, 3 runs (127 to 137 atoms): 46 to 60 s each on one shared H100.", "checks of the proposed structures with the learned potential PET-MAD and D3(BJ), 3 runs (137 to 141 atoms): 82 to 346 s each on 8 vCPUs (AMD EPYC).", "search for the step's paths with the learned potential PET-MAD and D3(BJ) (137 atoms): 5,517 s on 16 vCPUs (AMD EPYC).", "searches for saddles and their ends with a learned potential, and not DFT, 3 runs (137 atoms): 53 to 120 s each on one shared H100.", "single points of a molecule or a capped cluster in HSE06-D3(BJ), ωB97M-V, r²SCAN+rVV10, in a triple-zeta basis, in PySCF, 9 runs (6 to 28 atoms): 22 to 296 s each on 8 vCPUs (AMD EPYC, Intel Xeon).", "CCSD(T) of a molecule or a capped cluster in a triple-zeta basis, with MP2 in a quadruple-zeta one, in PySCF, 7 runs (18 to 28 atoms): 245 to 2,547 s each on 16 vCPUs (AMD EPYC).", "CCSD(T) of a molecule or a capped cluster in a triple-zeta basis, with MP2 in a quadruple-zeta one, in PySCF, 2 runs (6 to 10 atoms): 11 to 22 s each on 8 vCPUs (AMD EPYC)."]}